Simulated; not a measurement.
{"formula": "IrAg2Zn3", "space_group": "Cmmm", "property": "relaxed structure and formation energy", "method": {"name": "r²SCAN", "program": "dft", "known_error": "On alloys and other crystals with few anions or none in our tests, it missed measured formation enthalpies by 0.05 eV per atom and volumes by 1.5% on average. Its competing phases and elements may have used any of our builds. Put on one zero, their energies agreed within 0.13 meV per atom in nine of ten, but about one magnetic run in fifty ended in another state."}, "notes": ["A learned potential took the relaxation's first steps, and DFT finished it. No distortion of lower symmetry was looked for, except any that an order of spins or orbitals brings, so the crystal may be unstable against one.", "The values with spin–orbit coupling rest on a further run, with no atom moved. All the others leave it out.", "The hull is built from a list of measured and predicted phases of these elements, in the same method. Most of those were relaxed by a learned potential and then loosely by DFT, which in a few left the potential's cell as it was.", "In our tests the cohesive energies of 22 transition metals missed by 0.4 eV per atom on average, and a compound carries its elements' errors in proportion.", "The states at the Fermi level are averaged over about 0.1 eV.", "A label such as Ag1 counts that element's sites, in the structure's order.", "The formation energy is relative to fcc Ir, fcc Ag and hcp Zn.", "Our list of phases has no other structure of this formula, so none was compared."], "values": {"formation_energy_eV_per_atom": -0.112, "energy_above_hull_meV_per_atom": 72, "cohesive_energy_eV_per_atom": 2.99, "band_gap_eV": 0.0, "states_at_fermi_level_per_eV_per_atom": 0.23, "unenhanced_sommerfeld_coefficient_mJ_per_K2_per_mol_of_atoms": 0.54, "density_g_per_cm3": 11.25, "volume_Å3_per_atom": 14.85, "magnetic_order": "none", "formation_energy_with_spin_orbit_eV_per_atom": -0.107, "band_gap_with_spin_orbit_eV": 0.0, "states_at_fermi_level_with_spin_orbit_per_eV_per_atom": 0.24, "dimensions_of_bonding": 3, "is_polar": false, "nearest_neighbours_Å": {"Ir–Zn": 2.6, "Ag–Zn": 2.65}, "neighbours": {"Ir": "8 Zn (2 at 2.60, 2 at 2.62 and 4 at 2.63 Å), 2 Ag at 2.87 Å and 2 Ir at 2.94 Å [cuboctahedron]", "Ag1": "8 Zn (4 at 2.65 and 4 at 2.68 Å) and 4 Ir at 2.87 Å [cuboctahedron]", "Ag2": "8 Zn (4 at 2.77 and 4 at 2.84 Å) and 4 Ag at 2.87 Å [cuboctahedron]", "Ag3": "8 Zn (2 at 2.75, 2 at 2.76 and 4 at 2.79 Å) and 4 Ag (2 at 2.87 and 2 at 2.93 Å) [cuboctahedron]", "Zn1": "2 Ir at 2.62 Å, 6 Ag (2 at 2.65, 2 at 2.75 and 2 at 2.77 Å) and 4 Zn at 2.94 Å", "Zn2": "3 Ir (1 at 2.60 and 2 at 2.63 Å), 5 Ag at 2.68 to 2.84 Å and 4 Zn (2 at 2.80 and 2 at 2.94 Å)"}, "lowest_mixture_of_other_formulas": [{"formula": "Ir3Zn10", "space_group": "Cm", "share_of_atoms": 0.5, "formation_energy_eV_per_atom": -0.266, "structure_is_by_analogy": true}, {"formula": "Ag", "share_of_atoms": 0.333}, {"formula": "Ir4Zn9", "space_group": "I4/mmm", "share_of_atoms": 0.167, "formation_energy_eV_per_atom": -0.305, "structure_is_from": "our own calculations"}], "energy_above_that_mixture_meV_per_atom": 72}, "structure": {"cell": {"a": 4.087, "b": 12.273, "c": 7.109}, "sites": [["Ir", "4i", 0, 0.3359, 0], ["Ag", "2a", 0, 0, 0], ["Ag", "2d", 0, 0, 0.5], ["Ag", "4j", 0, 0.3357, 0.5], ["Zn", "4l", 0, 0.5, 0.2364], ["Zn", "8n", 0, 0.1722, 0.2323]], "relaxed_in": "r²SCAN", "before_relaxation": {"source": "a calculated one from the Alexandria database", "space_group": "Cmmm", "cell": {"a": 4.114, "b": 12.335, "c": 7.284}, "sites": [["Ir", "4i", 0, 0.3351, 0], ["Ag", "2a", 0, 0, 0], ["Ag", "2d", 0, 0, 0.5], ["Ag", "4j", 0, 0.3354, 0.5], ["Zn", "4l", 0, 0.5, 0.2365], ["Zn", "8n", 0, 0.1719, 0.233]]}}, "notes_on_the_results": {"notes": ["No lower state came from starting with parallel or opposed spins."]}, "run_times": {"relaxation_and_ground_state": ["The learned potential PET-MAD, first guess at the structure, which DFT may not use (12 atoms): 13 s on 4 vCPUs (AMD EPYC).", "r²SCAN single point, 7 runs (12 atoms): from 15 s (48 k-points, spin-polarised) to 57 s (192 k-points, spin-polarised, light settings) on 4 vCPUs (Intel Xeon), summing to 4.1 min.", "r²SCAN single point, 4 runs (24 atoms, 96 k-points, spin-polarised, light settings): 13 to 51 s each on 16 vCPUs, summing to 97 s.", "r²SCAN relaxation, 2 runs (12 atoms, 5 steps): 10 s (216 k-points) and 19 s (480 k-points) on 16 vCPUs (AMD EPYC).", "r²SCAN single point with band energies (12 atoms, 240 k-points, bands at 204 k-points): 11 s on 16 vCPUs (AMD EPYC).", "r²SCAN single point with density of states (12 atoms, 96 k-points, 768-point k-mesh for the density of states): 8 s on 16 vCPUs (AMD EPYC).", "r²SCAN+SOC single point with density of states (12 atoms, 96 k-points, 768-point k-mesh for the density of states): 44 s on 16 vCPUs (Intel Xeon).", "Together these used 68 vCPU-minutes."]}}